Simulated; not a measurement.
{"material": "amorphous SiO₂/largely crystalline HfO₂ with an oxide layer of 50% Ta and 50% V", "family": "dipole layers between amorphous silica and largely crystalline hafnia", "design": {"dopant": "Ta", "codopant": "V", "share": 50}, "added_cations_1e14_per_cm2": {"Ta": 3.63, "V": 3.63}, "method": "Learned potentials made this structure. NEP89 quenched the two films, and PET-MAD relaxed them, and then, with every mass set to 25 u, melted the middle of the stack at 5000 K, held it at 3200 K for 4.5 ps, cooled it to 1400 K in 9 ps and then to 100 K, and relaxed it. r²SCAN at 500 eV (PAW, Γ point, dipole correction) then relaxed it for up to 12 steps, towards 0.12 eV/Å. Atoms tagged 0 stayed where the potentials put them, and those tagged 2 moved as one body. The undoped stacks' and crystalline oxides' values were calculated beforehand in the DFT code, with the same PAW files. A threshold shift is the vacuum step of a blank, which is the same stack with a layer of HfO₂, less this stack's.", "check_against_measurements": "This method missed its check: for six elements, differences between mean shifts were 0.32 V off, where 0.25 was allowed and predicting no change gives 0.44. That supports a large change's direction, and not its size. The other quantities are unchecked. No measured shift was compared for V.", "limits": "There is no silicon channel, gate metal or fixed charge, and the layer was put at the interface by hand. The potentials have no explicit long-range electrostatics. PET-MAD's energies favour large dipoles more than r²SCAN's do, so it probably exaggerates differences between layers. The slab's free faces can set its gap. The melt's height is fixed by an assumed volume for each oxide, which the added thickness mostly repeats.", "note": "This is one small glass. Its step scatters from glass to glass by 0.6 to 1.2 V, depending on the layer, so only the mean of many is a prediction. A state's shares are as the DFT code divides it among the atoms, and another division would give other shares.", "zero_of_the_shifts": "The blank only adds HfO₂ to HfO₂, which should shift nothing, yet its vacuum step lies 0.26 ± 0.05 V from that of the stack with no layer, for an unknown cause. So the zero of these shifts is unsure by about that much, and those from the blank were mostly more negative than the measured ones.", "threshold_shift_of_all_cells_V": {"mean": -0.324, "standard_error": 0.056, "cells": 124, "mean_from_the_stack_with_no_layer": -0.07}, "r2SCAN": {"vacuum_step_hafnia_less_silica_eV": -0.253, "slab_gap_eV": 1.664, "highest_filled_state_shares": {"Si": 0.0, "O": 0.95, "Hf": 0.05, "V": 0.0, "Ta": 0.0}, "lowest_empty_state_shares": {"Si": 0.01, "O": 0.27, "Hf": 0.01, "V": 0.7, "Ta": 0.0}, "threshold_shift_V": -1.722, "largest_force_left_eV_per_angstrom": 0.098, "dopants": {"Ta": {"effective_coordination_number": 4.98, "oxygen_bond_angstrom": 1.947, "share_of_its_oxygens_on_Si": 0.18, "share_of_its_oxygens_on_Hf": 0.59}, "V": {"effective_coordination_number": 3.66, "oxygen_bond_angstrom": 1.704, "share_of_its_oxygens_on_Si": 0.27, "share_of_its_oxygens_on_Hf": 0.47}}, "Si_O_Si_bridges": 43, "oxygens_on_one_Si": 11, "O_O_bonds": 0}, "structure_from_the_learned_potentials": {"cell_angstrom": [10.5, 10.5, 30.0], "elements": "Si Si O O O Si O Si Si O O Si O O Si O O O O O O Si O O Si Si Si Si O O O Si O O O O Si O Si O O O O O Si O O O Si O O Si O Si O O Si O O O Si O Si O O O O O Si O Si O O O O Hf O Hf O Hf O O Hf O Hf Hf O O Hf O O O Hf O Hf O Hf O O O Hf O Hf O Hf Hf O Hf O O O O O O O O O O O O Hf O O O O Hf Hf O O Hf O O O Hf Hf Hf O Hf O O Hf O O O O O O O V Ta O O O O V V O O O O O O Ta O O O Ta O Ta O V O", "tags": "0110110001000111101101101011110110011101111111001001001110100000110001002121111122221222211212122111112211122121112121212212121212222122211122111111111111111111111111111111", "positions_angstrom": [[5.265, 9.789, 6.283], [7.626, 5.719, 9.364], [1.023, 6.286, 13.53], [4.364, 3.748, 6.688], [8.648, 5.049, 10.439], [2.254, 8.539, 19.316], [2.082, 4.79, 7.338], [4.171, 7.804, 8.296], [0.012, 1.104, 7.01], [3.7, 10.002, 11.963], [4.382, 6.175, 8.016], [0.307, 8.926, 6.018], [2.952, 1.602, 7.493], [9.831, 1.419, 13.3], [9.293, 8.952, 11.266], [7.833, 4.112, 12.826], [7.058, 6.594, 13.107], [5.263, 8.869, 7.66], [9.87, 2.631, 10.867], [9.452, 0.047, 11.079], [6.665, 4.502, 8.808], [3.806, 8.455, 11.453], [1.789, 2.927, 9.249], [0.81, 10.486, 6.122], [10.237, 1.296, 11.733], [8.231, 9.89, 6.255], [1.206, 7.833, 13.111], [6.699, 7.479, 11.775], [5.369, 3.559, 12.93], [2.911, 4.612, 12.598], [0.596, 0.721, 8.508], [6.824, 2.935, 12.339], [8.884, 5.69, 14.914], [3.448, 6.298, 5.647], [4.139, 8.991, 5.357], [7.779, 8.675, 11.796], [2.858, 0.755, 11.437], [6.721, 2.763, 10.764], [2.056, 1.378, 8.826], [2.472, 7.801, 12.08], [9.417, 8.213, 9.831], [1.307, 0.908, 11.825], [6.747, 6.708, 10.339], [6.178, 4.98, 15.252], [10.026, 4.198, 10.401], [3.582, 2.127, 11.798], [1.498, 8.148, 5.227], [10.365, 4.466, 8.815], [1.303, 4.834, 12.871], [6.758, 9.815, 5.596], [2.825, 8.132, 7.438], [5.78, 3.484, 9.667], [8.307, 6.558, 8.108], [2.994, 7.885, 5.83], [3.921, 8.139, 9.86], [2.904, 0.508, 9.838], [4.003, 3.654, 11.948], [8.932, 0.849, 6.647], [10.399, 8.393, 12.313], [9.318, 9.075, 5.329], [3.603, 5.219, 6.908], [0.397, 2.699, 6.899], [4.455, 2.186, 7.294], [5.073, 0.924, 6.457], [4.573, 4.189, 10.519], [0.616, 4.834, 11.397], [5.297, 2.321, 8.693], [10.45, 8.149, 7.437], [1.056, 3.74, 8.008], [5.188, 7.918, 12.085], [9.045, 8.014, 8.266], [8.076, 9.159, 7.688], [2.087, 5.631, 24.713], [3.77, 9.268, 19.094], [9.083, 5.631, 24.71], [2.179, 5.649, 17.715], [4.567, 0.943, 17.352], [3.768, 5.499, 20.489], [0.689, 4.766, 19.076], [7.264, 8.955, 20.438], [9.076, 2.822, 24.769], [2.082, 0.38, 24.719], [0.334, 1.672, 24.347], [0.338, 0.419, 22.763], [8.928, 2.214, 18.634], [9.09, 9.51, 23.25], [9.088, 0.382, 24.721], [0.333, 3.145, 22.961], [3.835, 6.921, 24.345], [2.041, 4.558, 21.203], [0.699, 3.809, 13.93], [5.584, 8.071, 24.772], [7.293, 5.086, 20.225], [5.58, 0.38, 24.706], [3.834, 0.275, 20.645], [7.343, 0.414, 22.763], [2.086, 4.258, 23.242], [4.852, 1.758, 19.924], [1.151, 9.691, 18.842], [7.031, 7.068, 20.194], [5.803, 2.521, 18.4], [9.219, 0.181, 18.672], [9.08, 4.256, 23.243], [7.321, 5.667, 22.763], [0.346, 5.869, 20.672], [1.664, 2.974, 19.769], [6.729, 9.608, 18.645], [5.578, 4.261, 23.246], [2.087, 2.823, 24.77], [7.324, 1.472, 17.599], [2.085, 8.073, 24.771], [5.708, 7.582, 17.01], [2.083, 9.407, 21.023], [6.543, 9.805, 16.155], [7.339, 8.391, 22.96], [1.427, 8.609, 14.516], [5.58, 5.629, 24.724], [9.141, 9.556, 21.096], [3.823, 0.412, 22.758], [10.313, 2.057, 20.115], [5.586, 9.502, 23.242], [5.578, 2.821, 24.77], [9.891, 3.068, 17.217], [3.836, 8.387, 22.952], [1.803, 3.923, 16.511], [3.83, 1.672, 24.339], [10.415, 4.249, 15.754], [3.832, 3.135, 22.945], [9.144, 4.819, 21.066], [7.334, 6.92, 24.347], [0.338, 8.391, 22.95], [0.339, 5.668, 22.758], [7.328, 3.141, 22.951], [0.325, 0.109, 20.457], [0.338, 6.925, 24.341], [2.087, 9.509, 23.244], [3.839, 5.664, 22.761], [2.848, 2.089, 16.591], [5.539, 9.616, 21.166], [0.181, 6.054, 16.815], [7.33, 1.674, 24.341], [9.09, 8.071, 24.773], [2.16, 7.023, 20.15], [4.693, 3.405, 16.769], [3.737, 2.422, 14.644], [5.485, 4.636, 21.063], [6.093, 4.68, 18.396], [4.126, 6.4, 18.693], [5.161, 3.205, 15.055], [5.188, 5.867, 17.144], [2.15, 1.43, 20.933], [1.96, 7.766, 17.749], [8.717, 3.138, 15.004], [3.54, 9.177, 16.272], [9.4, 6.728, 17.94], [8.448, 1.644, 14.337], [7.444, 3.046, 19.656], [2.087, 1.793, 18.323], [10.003, 7.282, 19.453], [10.114, 9.312, 16.554], [7.275, 1.528, 12.943], [8.481, 5.432, 18.358], [8.22, 9.927, 17.159], [1.723, 0.564, 15.97], [3.561, 5.815, 16.247], [8.315, 7.932, 17.401], [5.027, 9.544, 17.264], [3.204, 4.2, 19.026], [1.45, 9.256, 16.314], [8.662, 0.482, 15.508], [7.52, 5.279, 14.116], [6.335, 2.112, 15.116]]}, "structure_after_r2SCAN": {"cell_angstrom": [10.5, 10.5, 30.0], "elements": "Si Si O O O Si O Si Si O O Si O O Si O O O O O O Si O O Si Si Si Si O O O Si O O O O Si O Si O O O O O Si O O O Si O O Si O Si O O Si O O O Si O Si O O O O O Si O Si O O O O Hf O Hf O Hf O O Hf O Hf Hf O O Hf O O O Hf O Hf O Hf O O O Hf O Hf O Hf Hf O Hf O O O O O O O O O O O O Hf O O O O Hf Hf O O Hf O O O Hf Hf Hf O Hf O O Hf O O O O O O O V Ta O O O O V V O O O O O O Ta O O O Ta O Ta O V O", "tags": "0110110001000111101101101011110110011101111111001001001110100000110001002121111122221222211212122111112211122121112121212212121212222122211122111111111111111111111111111111", "positions_angstrom": [[5.265, 9.789, 6.283], [7.636, 5.714, 9.367], [1.023, 6.153, 13.498], [4.364, 3.748, 6.688], [8.652, 5.029, 10.442], [2.332, 8.282, 19.305], [2.082, 4.79, 7.338], [4.171, 7.804, 8.296], [0.012, 1.104, 7.01], [3.614, 9.924, 11.968], [4.382, 6.175, 8.016], [0.307, 8.926, 6.018], [2.952, 1.602, 7.493], [9.83, 1.275, 13.275], [9.385, 8.893, 11.264], [7.893, 4.014, 12.858], [7.077, 6.512, 13.1], [5.263, 8.869, 7.66], [9.815, 2.589, 10.851], [9.547, -0.022, 11.031], [6.665, 4.502, 8.808], [3.843, 8.394, 11.465], [1.794, 2.926, 9.244], [0.81, 10.486, 6.122], [10.245, 1.264, 11.712], [8.231, 9.89, 6.255], [1.282, 7.69, 13.094], [6.767, 7.459, 11.8], [5.426, 3.493, 12.929], [2.923, 4.474, 12.61], [0.596, 0.721, 8.508], [6.87, 2.859, 12.328], [8.916, 5.532, 14.927], [3.448, 6.298, 5.647], [4.139, 8.991, 5.357], [7.897, 8.609, 11.851], [2.876, 0.725, 11.414], [6.764, 2.752, 10.745], [2.056, 1.378, 8.826], [2.582, 7.622, 12.11], [9.443, 8.167, 9.821], [1.344, 1.017, 11.784], [6.782, 6.713, 10.347], [6.239, 4.808, 15.243], [10.013, 4.154, 10.394], [3.721, 2.031, 11.757], [1.498, 8.148, 5.227], [10.365, 4.466, 8.815], [1.312, 4.7, 12.854], [6.758, 9.815, 5.596], [2.825, 8.132, 7.438], [5.8, 3.472, 9.673], [8.307, 6.558, 8.108], [2.994, 7.885, 5.83], [3.933, 8.117, 9.861], [2.908, 0.485, 9.815], [4.058, 3.575, 11.959], [8.932, 0.849, 6.647], [10.534, 8.327, 12.257], [9.318, 9.075, 5.329], [3.603, 5.219, 6.908], [0.397, 2.699, 6.899], [4.455, 2.186, 7.294], [5.073, 0.924, 6.457], [4.6, 4.167, 10.539], [0.642, 4.737, 11.374], [5.297, 2.321, 8.693], [10.45, 8.149, 7.437], [1.056, 3.74, 8.008], [5.273, 7.972, 12.071], [9.045, 8.014, 8.266], [8.076, 9.159, 7.688], [2.175, 5.324, 24.702], [3.852, 9.012, 19.073], [9.17, 5.324, 24.699], [2.228, 5.394, 17.719], [4.657, 0.71, 17.308], [3.854, 5.253, 20.505], [0.755, 4.468, 19.078], [7.354, 8.707, 20.429], [9.163, 2.515, 24.758], [2.169, 0.074, 24.708], [0.421, 1.366, 24.336], [0.425, 0.112, 22.752], [9.021, 1.98, 18.647], [9.177, 9.203, 23.239], [9.175, 0.075, 24.71], [0.42, 2.838, 22.95], [3.922, 6.614, 24.334], [2.138, 4.28, 21.193], [0.697, 3.659, 13.888], [5.672, 7.764, 24.761], [7.376, 4.833, 20.243], [5.668, 0.073, 24.695], [3.931, -0.018, 20.638], [7.43, 0.107, 22.752], [2.173, 3.951, 23.231], [4.93, 1.474, 19.902], [1.256, 9.463, 18.815], [7.136, 6.819, 20.183], [5.891, 2.269, 18.399], [9.29, -0.055, 18.693], [9.168, 3.949, 23.232], [7.408, 5.36, 22.752], [0.426, 5.572, 20.664], [1.779, 2.699, 19.77], [6.806, 9.375, 18.638], [5.665, 3.954, 23.235], [2.175, 2.516, 24.759], [7.423, 1.232, 17.591], [2.172, 7.766, 24.76], [5.808, 7.358, 16.996], [2.169, 9.111, 20.996], [6.625, 9.574, 16.145], [7.427, 8.084, 22.949], [1.494, 8.432, 14.512], [5.668, 5.322, 24.713], [9.233, 9.273, 21.086], [3.91, 0.105, 22.747], [10.43, 1.799, 20.1], [5.673, 9.195, 23.231], [5.665, 2.514, 24.759], [9.957, 2.823, 17.206], [3.923, 8.08, 22.942], [1.861, 3.688, 16.469], [3.917, 1.364, 24.328], [10.47, 4.023, 15.762], [3.919, 2.828, 22.934], [9.229, 4.534, 21.051], [7.422, 6.613, 24.336], [0.425, 8.084, 22.939], [0.427, 5.361, 22.747], [7.415, 2.834, 22.94], [0.407, -0.154, 20.454], [0.425, 6.618, 24.33], [2.174, 9.202, 23.233], [3.926, 5.357, 22.75], [2.932, 1.858, 16.548], [5.615, 9.315, 21.154], [0.247, 5.807, 16.817], [7.418, 1.368, 24.33], [9.177, 7.764, 24.762], [2.222, 6.744, 20.121], [4.781, 3.174, 16.773], [3.801, 2.294, 14.61], [5.562, 4.365, 21.05], [6.173, 4.418, 18.407], [4.249, 6.212, 18.754], [5.229, 3.049, 15.065], [5.258, 5.661, 17.223], [2.239, 1.128, 20.903], [2.027, 7.513, 17.745], [8.77, 2.927, 15.01], [3.611, 8.928, 16.296], [9.475, 6.498, 17.95], [8.446, 1.464, 14.336], [7.524, 2.793, 19.654], [2.21, 1.582, 18.286], [10.109, 7.019, 19.456], [10.193, 9.135, 16.553], [7.3, 1.434, 12.89], [8.542, 5.204, 18.352], [8.303, 9.726, 17.155], [1.818, 0.338, 15.941], [3.65, 5.565, 16.294], [8.419, 7.726, 17.414], [5.119, 9.311, 17.257], [3.277, 4.0, 19.002], [1.532, 9.039, 16.319], [8.712, 0.276, 15.48], [7.545, 5.192, 14.115], [6.401, 1.946, 15.074]]}, "run_times": ["melt and quench of 2 cells with the learned potential PET-MAD, 64 runs (172 atoms): 1,992 to 7,139 s each on 4 vCPUs (AMD EPYC, Intel Xeon).", "r²SCAN relaxation, 128 runs (172 atoms): 123 to 1,000 s each on 16 vCPUs (AMD EPYC, Intel Xeon).", "HSE06 single point, 4 runs (172 atoms): 624 to 1,039 s each on 16 vCPUs (AMD EPYC, Intel Xeon)."]}